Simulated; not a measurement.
{"material": "Cu₃Se₂ on 3C-SiC(001)", "family": "contacts to silicon carbide", "design": {"semiconductor": "3C-SiC", "face": "(001)", "contact": "Cu3Se2"}, "name": "Cu₃Se₂ on 3C-SiC(001)", "semiconductor": "3C-SiC", "semiconductor_face": "(001)", "contact": "Cu3Se2", "contact_structure": "relaxed from COD 9009856", "contact_space_group": "P-42_1m", "spin": "none, so any magnetic order is left out", "terminating_element": null, "segregated_element": null, "method": "Periodic cells of alternating semiconductor and contact, each with two interfaces and its own orientation of the contact, which takes the strain. The learned potential PET-MAD chose each cell's endings and arrangement. Our DFT code then relaxed all but the semiconductor's middle in r²SCAN (PAW, 480 eV). A barrier joins r²SCAN's Fermi level to the bulk's HSE06 band edges through the electrostatic potential in that middle, with spin–orbit coupling in the valence edge. It and the interface energy are means of the cell's two interfaces. The interface energy is against the bulk semiconductor and the strained contact, whose strain energy is the learned potential's, at the chemical potentials given, which are in the middle of any range that is left free, and against the pure element for any added atoms. That with no reservoir has each cell at the potentials that favour it least, of those that the two crystals allow. A relaxation has settled once its forces are under 0.12 eV/Å and the next step promises under 0.03 eV, or once they are under 0.35 eV/Å and two steps have gained under 0.03 eV.", "check_against_measurements": {"summary": "This method failed its comparison with measurements on such contacts. Against 8 published barriers of cleanly laid or reacted contacts on bare 6H-SiC, it was 0.39 eV off (root mean square), and 0.18 eV too high on average. Seven more, on oxygen-covered 3C-SiC, were 0.71 eV too low. Over all 15, the difference between two contacts was 0.51 eV off, which is worse than the 0.41 eV of predicting none, and had the right sign in only 12 of 23 pairs that differ by 0.2 eV or more. Most compounds, and interface energies, are unchecked. The calculated gaps are 0.11 to 0.14 eV under the measured ones in Hara's thesis (Kyoto University). So these values are this method's, and aren't known to be a real contact's.", "properties": {}}, "notes": ["every interface is clean and at 0 K; the search lets the outer 3 to 4 Å of each crystal mix, which for a reactive metal can take up most or all of the contact, as that may be only 11 Å thick", "the search is short and can miss the lowest arrangement, and the barriers have no image lowering or band bending", "the k-mesh is shifted to leave out the zone's centre, so states at a band's very edge aren't sampled; a negative barrier means that the Fermi level lies in the band, and its size is rough", "VASP supplied the band edges' small steps from the k-mesh to the true extrema, and the spin–orbit shift"], "caution": "Some of these results are doubtful; see the notes after them.", "electron_barrier_eV": -0.23, "hole_barrier_eV": 2.46, "hse06_band_gap_eV": 2.22, "interface_energy_J_per_m2": 1.02, "interface_energy_with_no_reservoir_J_per_m2": 1.46, "values_are": "means over the cells", "cells_without_a_result": 0, "barrier_standard_error_eV": 0.19, "barrier_standard_error_is": "from the 0.27 eV by which such a contact's cells usually scatter", "chemical_potentials_against_the_elements_eV": {"Si": -0.36, "C": -0.36, "Cu": -0.16, "Se": -0.24}, "cells": [{"contact_face": "(001)", "contact_strains_percent": [-2.7, -2.7], "area_angstrom2": 37.9, "formula": "C36Cu14Se12Si40", "electron_barrier_eV": -0.23, "hole_barrier_eV": 2.45, "interface_energy_J_per_m2": 0.95, "k_mesh": [4, 4, 1], "largest_force_eV_per_angstrom": 0.061, "relaxation_settled": true, "thickest_mixed_layer_angstrom": 0.0, "contact_atoms": 26, "contact_atoms_over_3.6_angstrom_from_the_semiconductors": 20, "structure_from_the_learned_potential": {"lattice_angstrom": [[6.157, 0.0, 0.0], [0.0, 6.157, 0.0], [-0.187, 0.003, 34.286]], "species": ["Cu", "Cu", "Se", "Se", "Cu", "Se", "Se", "Si", "Si", "Si", "Si", "C", "C", "C", "C", "Si", "Si", "Si", "Si", "C", "C", "C", "C", "Si", "Si", "Si", "Si", "C", "C", "C", "C", "Si", "Si", "Si", "Si", "C", "C", "C", "C", "Si", "Si", "Si", "Si", "C", "C", "C", "C", "Si", "Si", "Si", "Si", "C", "C", "C", "C", "Si", "Si", "Si", "Si", "C", "C", "C", "C", "Si", "Si", "Si", "Si", "C", "C", "C", "C", "Si", "Si", "Si", "Si", "C", "C", "C", "C", "Si", "Si", "Si", "Si", "Se", "Se", "Cu", "Se", "Se", "Cu", "Cu", "Cu", "Cu", "Cu", "Cu", "Se", "Se", "Se", "Se", "Cu", "Cu", "Cu", "Cu"], "cartesian_positions_angstrom": [[2.495, 0.7, -14.534], [0.756, 5.139, -14.424], [0.164, 1.358, -14.281], [3.113, 4.552, -14.164], [6.13, 2.095, -12.082], [0.013, 4.548, -11.927], [3.095, 1.563, -11.93], [1.835, 4.612, -10.342], [4.31, 4.613, -10.344], [1.37, 1.553, -10.332], [4.785, 1.55, -10.314], [1.538, 6.157, -9.288], [4.617, 6.152, -9.284], [1.548, 3.086, -9.26], [4.607, 3.092, -9.258], [0.0, 6.137, -8.18], [6.157, 3.104, -8.169], [3.077, 0.023, -8.166], [3.077, 3.067, -8.146], [0.0, 1.539, -7.107], [3.077, 4.628, -7.092], [0.0, 4.624, -7.08], [3.078, 1.54, -7.072], [4.616, 4.622, -5.987], [4.624, 1.54, -5.988], [1.533, 1.54, -5.987], [1.54, 4.622, -5.985], [1.538, 0.002, -4.904], [1.538, 3.08, -4.905], [4.619, 0.002, -4.904], [4.618, 3.08, -4.906], [3.079, 3.079, -3.81], [3.079, 0.0, -3.81], [6.157, 3.079, -3.81], [6.157, 0.0, -3.81], [3.079, 4.618, -2.721], [3.079, 1.539, -2.721], [6.157, 4.618, -2.721], [6.157, 1.539, -2.721], [4.618, 1.539, -1.633], [4.618, 4.618, -1.633], [1.539, 1.539, -1.633], [1.539, 4.618, -1.633], [4.618, 3.079, -0.544], [4.618, 0.0, -0.544], [1.539, 3.079, -0.544], [1.539, 0.0, -0.544], [0.0, 0.0, 0.544], [0.0, 3.079, 0.544], [3.079, 0.0, 0.544], [3.079, 3.079, 0.544], [0.0, 1.539, 1.633], [0.0, 4.618, 1.633], [3.079, 1.539, 1.633], [3.079, 4.618, 1.633], [1.539, 4.618, 2.721], [1.539, 1.539, 2.721], [4.618, 4.618, 2.721], [4.618, 1.539, 2.721], [1.539, 0.0, 3.81], [1.539, 3.079, 3.81], [4.618, 0.0, 3.81], [4.618, 3.079, 3.81], [3.08, 3.075, 4.892], [3.08, -0.001, 4.893], [6.156, 3.083, 4.894], [6.156, -0.008, 4.894], [6.154, 1.537, 5.977], [3.079, 4.615, 5.986], [3.084, 1.538, 5.996], [6.153, 4.616, 6.013], [1.524, 1.536, 7.051], [4.637, 1.536, 7.07], [1.56, 4.611, 7.076], [4.593, 4.612, 7.084], [1.547, 0.007, 8.161], [1.543, 3.062, 8.166], [4.606, -0.004, 8.187], [4.611, 3.073, 8.192], [0.006, 5.983, 9.214], [0.008, 3.247, 9.234], [3.069, 0.299, 9.247], [3.069, 2.776, 9.247], [3.007, 4.605, 10.83], [0.019, 1.52, 10.83], [0.55, 4.645, 10.984], [3.004, 1.496, 13.049], [5.968, 4.448, 13.179], [3.596, 3.846, 13.326], [5.318, 2.104, 13.394], [1.448, 2.973, 14.332], [4.494, 6.094, 14.338], [0.56, 5.176, 15.464], [2.381, 0.858, 15.379], [6.166, 1.357, 15.566], [2.904, 4.636, 15.555], [5.945, 4.452, 17.632], [3.065, 1.56, 17.596], [5.405, 2.108, 17.721], [3.568, 3.93, 17.788], [1.455, 3.0, 18.844], [4.488, 6.044, 18.842]]}, "structure_relaxed_in_r2scan": {"lattice_angstrom": [[6.157, 0.0, 0.0], [0.0, 6.157, 0.0], [-0.193, -0.001, 34.339]], "species": ["Cu", "Cu", "Se", "Se", "Cu", "Se", "Se", "Si", "Si", "Si", "Si", "C", "C", "C", "C", "Si", "Si", "Si", "Si", "C", "C", "C", "C", "Si", "Si", "Si", "Si", "C", "C", "C", "C", "Si", "Si", "Si", "Si", "C", "C", "C", "C", "Si", "Si", "Si", "Si", "C", "C", "C", "C", "Si", "Si", "Si", "Si", "C", "C", "C", "C", "Si", "Si", "Si", "Si", "C", "C", "C", "C", "Si", "Si", "Si", "Si", "C", "C", "C", "C", "Si", "Si", "Si", "Si", "C", "C", "C", "C", "Si", "Si", "Si", "Si", "Se", "Se", "Cu", "Se", "Se", "Cu", "Cu", "Cu", "Cu", "Cu", "Cu", "Se", "Se", "Se", "Se", "Cu", "Cu", "Cu", "Cu"], "cartesian_positions_angstrom": [[2.5, 0.683, -14.66], [0.772, 5.124, -14.487], [0.175, 1.346, -14.29], [3.131, 4.548, -14.174], [6.129, 2.033, -12.074], [0.009, 4.532, -11.965], [3.092, 1.546, -11.961], [1.818, 4.616, -10.347], [4.334, 4.611, -10.347], [1.391, 1.548, -10.342], [4.757, 1.555, -10.322], [1.539, 6.16, -9.282], [4.616, 6.157, -9.28], [1.55, 3.084, -9.263], [4.604, 3.088, -9.25], [0.0, 6.138, -8.186], [6.157, 3.102, -8.18], [3.076, 0.023, -8.172], [3.076, 3.065, -8.155], [0.0, 1.539, -7.102], [3.076, 4.626, -7.088], [0.001, 4.622, -7.077], [3.077, 1.539, -7.067], [4.615, 4.621, -5.992], [4.624, 1.54, -5.994], [1.532, 1.539, -5.992], [1.541, 4.622, -5.991], [1.538, 0.002, -4.899], [1.538, 3.08, -4.902], [4.619, 0.002, -4.901], [4.619, 3.08, -4.903], [3.079, 3.079, -3.81], [3.079, 0.0, -3.81], [6.157, 3.079, -3.81], [6.157, 0.0, -3.81], [3.079, 4.618, -2.721], [3.079, 1.539, -2.721], [6.157, 4.618, -2.721], [6.157, 1.539, -2.721], [4.618, 1.539, -1.633], [4.618, 4.618, -1.633], [1.539, 1.539, -1.633], [1.539, 4.618, -1.633], [4.618, 3.079, -0.544], [4.618, 0.0, -0.544], [1.539, 3.079, -0.544], [1.539, 0.0, -0.544], [0.0, 0.0, 0.544], [0.0, 3.079, 0.544], [3.079, 0.0, 0.544], [3.079, 3.079, 0.544], [0.0, 1.539, 1.633], [0.0, 4.618, 1.633], [3.079, 1.539, 1.633], [3.079, 4.618, 1.633], [1.539, 4.618, 2.721], [1.539, 1.539, 2.721], [4.618, 4.618, 2.721], [4.618, 1.539, 2.721], [1.539, 0.0, 3.81], [1.539, 3.079, 3.81], [4.618, 0.0, 3.81], [4.618, 3.079, 3.81], [3.081, 3.076, 4.899], [3.08, 0.003, 4.9], [6.155, 3.086, 4.9], [6.156, -0.006, 4.901], [6.155, 1.54, 5.974], [3.08, 4.617, 5.983], [3.084, 1.541, 5.996], [6.156, 4.618, 6.009], [1.524, 1.541, 7.061], [4.639, 1.542, 7.077], [1.561, 4.617, 7.086], [4.596, 4.617, 7.091], [1.546, 0.013, 8.154], [1.542, 3.067, 8.168], [4.615, 0.001, 8.184], [4.618, 3.079, 8.186], [0.013, 6.013, 9.225], [0.006, 3.23, 9.246], [3.069, 0.284, 9.25], [3.074, 2.799, 9.252], [2.99, 4.612, 10.865], [0.006, 1.526, 10.864], [0.497, 4.647, 10.976], [2.992, 1.485, 13.044], [5.95, 4.44, 13.181], [3.578, 3.834, 13.399], [5.298, 2.1, 13.482], [1.438, 2.97, 14.352], [4.483, 6.086, 14.362], [0.539, 5.155, 15.492], [2.387, 0.866, 15.389], [6.174, 1.342, 15.588], [2.884, 4.646, 15.585], [5.947, 4.438, 17.652], [3.09, 1.577, 17.595], [5.432, 2.093, 17.734], [3.562, 3.946, 17.81], [1.464, 2.989, 18.861], [4.496, 6.043, 18.848]]}}, {"contact_face": "(100)", "contact_strains_percent": [6.7, -2.7], "area_angstrom2": 56.9, "formula": "C54Cu22Se19Si60", "electron_barrier_eV": -0.24, "hole_barrier_eV": 2.46, "interface_energy_J_per_m2": 1.09, "k_mesh": [4, 4, 1], "largest_force_eV_per_angstrom": 0.139, "relaxation_settled": true, "thickest_mixed_layer_angstrom": 0.0, "contact_atoms": 41, "contact_atoms_over_3.6_angstrom_from_the_semiconductors": 30, "structure_from_the_learned_potential": {"lattice_angstrom": [[6.157, 0.0, 0.0], [0.0, 9.236, 0.0], [-0.497, 1.18, 34.963]], "species": ["Se", "Se", "Se", "Se", "Cu", "Cu", "Cu", "Cu", "Cu", "Se", "Se", "Se", "Si", "Si", "Si", "Si", "Si", "Si", "C", "C", "C", "C", "C", "C", "Si", "Si", "Si", "Si", "Si", "Si", "C", "C", "C", "C", "C", "C", "Si", "Si", "Si", "Si", "Si", "Si", "C", "C", "C", "C", "C", "C", "Si", "Si", "Si", "Si", "Si", "Si", "C", "C", "C", "C", "C", "C", "Si", "Si", "Si", "Si", "Si", "Si", "C", "C", "C", "C", "C", "C", "Si", "Si", "Si", "Si", "Si", "Si", "C", "C", "C", "C", "C", "C", "Si", "Si", "Si", "Si", "Si", "Si", "C", "C", "C", "C", "C", "C", "Si", "Si", "Si", "Si", "Si", "Si", "C", "C", "C", "C", "C", "C", "Si", "Si", "Si", "Si", "Si", "Si", "C", "C", "C", "C", "C", "C", "Si", "Si", "Si", "Si", "Si", "Si", "Se", "Se", "Se", "Se", "Cu", "Se", "Se", "Se", "Se", "Cu", "Cu", "Cu", "Cu", "Cu", "Cu", "Cu", "Cu", "Cu", "Cu", "Se", "Se", "Se", "Se", "Cu", "Cu", "Cu", "Cu", "Cu", "Cu"], "cartesian_positions_angstrom": [[3.424, 3.244, -14.973], [0.393, 0.949, -14.541], [0.354, 5.362, -14.554], [3.347, 7.799, -14.519], [4.235, 1.144, -14.179], [4.148, 5.518, -14.406], [6.145, 1.085, -12.215], [6.158, 5.135, -12.222], [3.14, 7.278, -12.174], [3.081, 4.793, -11.935], [3.102, 1.368, -11.917], [-0.005, 7.717, -11.87], [1.337, 1.517, -10.365], [4.793, 1.518, -10.353], [1.33, 4.66, -10.345], [4.811, 4.659, -10.347], [1.764, 7.698, -10.298], [4.411, 7.698, -10.271], [1.514, 3.085, -9.333], [4.637, 3.089, -9.325], [1.541, 9.242, -9.259], [4.617, 0.008, -9.247], [1.534, 6.165, -9.245], [4.624, 6.16, -9.235], [3.075, 3.085, -8.224], [6.155, 3.083, -8.167], [3.076, 0.027, -8.15], [0.002, 9.219, -8.151], [3.077, 6.14, -8.145], [0.002, 6.18, -8.138], [3.076, 1.567, -7.102], [3.076, 4.599, -7.099], [0.0, 1.542, -7.096], [3.076, 7.702, -7.09], [0.0, 4.619, -7.089], [0.001, 7.702, -7.064], [4.616, 1.548, -5.992], [4.616, 4.612, -5.989], [1.54, 1.548, -5.991], [1.54, 4.612, -5.988], [4.613, 7.699, -5.98], [1.544, 7.699, -5.978], [1.538, 3.079, -4.904], [1.541, 6.154, -4.906], [1.541, 0.007, -4.906], [4.618, 3.079, -4.905], [4.615, 6.155, -4.907], [4.615, 0.006, -4.907], [3.079, 0.0, -3.81], [3.079, 3.079, -3.81], [3.079, 6.157, -3.81], [6.157, 0.0, -3.81], [6.157, 3.079, -3.81], [6.157, 6.157, -3.81], [3.079, 1.539, -2.721], [3.079, 4.618, -2.721], [3.079, 7.696, -2.721], [6.157, 1.539, -2.721], [6.157, 4.618, -2.721], [6.157, 7.696, -2.721], [4.618, 7.696, -1.633], [4.618, 1.539, -1.633], [4.618, 4.618, -1.633], [1.539, 7.696, -1.633], [1.539, 1.539, -1.633], [1.539, 4.618, -1.633], [4.618, 0.0, -0.544], [4.618, 3.079, -0.544], [4.618, 6.157, -0.544], [1.539, 0.0, -0.544], [1.539, 3.079, -0.544], [1.539, 6.157, -0.544], [0.0, 6.157, 0.544], [0.0, 0.0, 0.544], [0.0, 3.079, 0.544], [3.079, 6.157, 0.544], [3.079, 0.0, 0.544], [3.079, 3.079, 0.544], [0.0, 7.696, 1.633], [0.0, 1.539, 1.633], [0.0, 4.618, 1.633], [3.079, 7.696, 1.633], [3.079, 1.539, 1.633], [3.079, 4.618, 1.633], [1.539, 4.618, 2.721], [1.539, 7.696, 2.721], [1.539, 1.539, 2.721], [4.618, 4.618, 2.721], [4.618, 7.696, 2.721], [4.618, 1.539, 2.721], [1.539, 6.157, 3.81], [1.539, 0.0, 3.81], [1.539, 3.079, 3.81], [4.618, 6.157, 3.81], [4.618, 0.0, 3.81], [4.618, 3.079, 3.81], [3.078, 3.085, 4.882], [3.078, 6.157, 4.897], [3.078, -0.011, 4.888], [6.158, 3.074, 4.884], [6.158, 6.161, 4.89], [6.159, -0.005, 4.897], [3.077, 1.538, 5.956], [6.158, 4.618, 5.972], [0.002, 1.535, 5.993], [3.077, 4.62, 6.001], [3.078, 7.69, 6.02], [0.002, 7.692, 6.02], [4.59, 1.539, 7.033], [1.567, 1.543, 7.041], [4.64, 4.608, 7.052], [1.516, 4.61, 7.057], [4.619, 7.693, 7.1], [1.541, 7.691, 7.106], [4.617, 3.068, 8.137], [1.536, 3.079, 8.155], [4.599, 0.02, 8.178], [1.554, 0.021, 8.181], [4.637, 6.135, 8.196], [1.526, 6.127, 8.212], [6.15, 2.754, 9.182], [6.154, 0.342, 9.192], [3.084, 3.276, 9.194], [3.091, 5.876, 9.237], [3.078, 0.019, 9.263], [6.155, 6.155, 9.291], [6.151, 7.928, 10.822], [3.063, 7.538, 10.835], [6.136, 4.41, 10.85], [3.057, 1.682, 10.857], [3.624, 4.536, 11.139], [3.322, 4.564, 13.538], [6.013, 1.783, 13.735], [3.044, 9.026, 13.968], [-0.033, 6.561, 14.033], [1.603, 3.208, 14.087], [3.738, 6.756, 14.633], [3.809, 2.049, 14.729], [5.444, 4.109, 14.673], [1.503, 7.831, 15.375], [5.301, 8.938, 14.932], [1.508, 1.079, 15.455], [1.497, 5.337, 15.509], [5.456, 6.666, 16.449], [5.479, 1.869, 16.569], [3.066, 6.651, 17.058], [3.084, 2.033, 17.119], [-0.066, 8.866, 17.395], [0.009, 4.147, 17.127], [2.328, 8.969, 17.75], [2.383, 4.309, 17.68], [4.47, 0.825, 18.882], [4.649, 5.388, 18.556], [0.55, 8.936, 19.799], [0.569, 4.337, 19.647]]}, "structure_relaxed_in_r2scan": {"lattice_angstrom": [[6.157, 0.0, 0.0], [0.0, 9.236, 0.0], [-0.642, 1.225, 34.899]], "species": ["Se", "Se", "Se", "Se", "Cu", "Cu", "Cu", "Cu", "Cu", "Se", "Se", "Se", "Si", "Si", "Si", "Si", "Si", "Si", "C", "C", "C", "C", "C", "C", "Si", "Si", "Si", "Si", "Si", "Si", "C", "C", "C", "C", "C", "C", "Si", "Si", "Si", "Si", "Si", "Si", "C", "C", "C", "C", "C", "C", "Si", "Si", "Si", "Si", "Si", "Si", "C", "C", "C", "C", "C", "C", "Si", "Si", "Si", "Si", "Si", "Si", "C", "C", "C", "C", "C", "C", "Si", "Si", "Si", "Si", "Si", "Si", "C", "C", "C", "C", "C", "C", "Si", "Si", "Si", "Si", "Si", "Si", "C", "C", "C", "C", "C", "C", "Si", "Si", "Si", "Si", "Si", "Si", "C", "C", "C", "C", "C", "C", "Si", "Si", "Si", "Si", "Si", "Si", "C", "C", "C", "C", "C", "C", "Si", "Si", "Si", "Si", "Si", "Si", "Se", "Se", "Se", "Se", "Cu", "Se", "Se", "Se", "Se", "Cu", "Cu", "Cu", "Cu", "Cu", "Cu", "Cu", "Cu", "Cu", "Cu", "Se", "Se", "Se", "Se", "Cu", "Cu", "Cu", "Cu", "Cu", "Cu"], "cartesian_positions_angstrom": [[3.508, 3.236, -14.956], [0.506, 0.924, -14.495], [0.475, 5.288, -14.484], [3.478, 7.768, -14.46], [4.329, 1.116, -14.237], [4.28, 5.517, -14.52], [6.154, 1.138, -12.193], [6.169, 4.963, -12.195], [3.102, 7.385, -12.14], [3.063, 4.83, -11.967], [3.123, 1.38, -11.966], [-0.018, 7.716, -11.903], [1.366, 1.509, -10.374], [4.772, 1.512, -10.356], [1.367, 4.651, -10.345], [4.777, 4.653, -10.358], [1.733, 7.693, -10.31], [4.429, 7.697, -10.291], [1.519, 3.075, -9.318], [4.632, 3.083, -9.314], [1.538, 9.238, -9.256], [4.62, 0.003, -9.241], [1.528, 6.16, -9.24], [4.623, 6.156, -9.237], [3.076, 3.079, -8.218], [6.155, 3.079, -8.175], [3.076, 0.018, -8.162], [0.002, 9.218, -8.16], [3.076, 6.14, -8.159], [-0.002, 6.175, -8.149], [3.077, 1.558, -7.096], [3.076, 4.6, -7.094], [-0.0, 1.539, -7.092], [3.076, 7.698, -7.089], [-0.0, 4.617, -7.087], [-0.0, 7.699, -7.062], [4.617, 1.545, -5.995], [4.616, 4.611, -5.993], [1.539, 1.546, -5.994], [1.539, 4.611, -5.992], [4.612, 7.698, -5.985], [1.543, 7.697, -5.984], [1.538, 3.078, -4.902], [1.541, 6.154, -4.904], [1.541, 0.004, -4.904], [4.618, 3.078, -4.902], [4.615, 6.154, -4.905], [4.615, 0.004, -4.904], [3.079, 0.0, -3.81], [3.079, 3.079, -3.81], [3.079, 6.157, -3.81], [6.157, 0.0, -3.81], [6.157, 3.079, -3.81], [6.157, 6.157, -3.81], [3.079, 1.539, -2.721], [3.079, 4.618, -2.721], [3.079, 7.696, -2.721], [6.157, 1.539, -2.721], [6.157, 4.618, -2.721], [6.157, 7.696, -2.721], [4.618, 7.696, -1.633], [4.618, 1.539, -1.633], [4.618, 4.618, -1.633], [1.539, 7.696, -1.633], [1.539, 1.539, -1.633], [1.539, 4.618, -1.633], [4.618, 0.0, -0.544], [4.618, 3.079, -0.544], [4.618, 6.157, -0.544], [1.539, 0.0, -0.544], [1.539, 3.079, -0.544], [1.539, 6.157, -0.544], [0.0, 6.157, 0.544], [0.0, 0.0, 0.544], [0.0, 3.079, 0.544], [3.079, 6.157, 0.544], [3.079, 0.0, 0.544], [3.079, 3.079, 0.544], [0.0, 7.696, 1.633], [0.0, 1.539, 1.633], [0.0, 4.618, 1.633], [3.079, 7.696, 1.633], [3.079, 1.539, 1.633], [3.079, 4.618, 1.633], [1.539, 4.618, 2.721], [1.539, 7.696, 2.721], [1.539, 1.539, 2.721], [4.618, 4.618, 2.721], [4.618, 7.696, 2.721], [4.618, 1.539, 2.721], [1.539, 6.157, 3.81], [1.539, 0.0, 3.81], [1.539, 3.079, 3.81], [4.618, 6.157, 3.81], [4.618, 0.0, 3.81], [4.618, 3.079, 3.81], [3.078, 3.09, 4.894], [3.078, 6.159, 4.908], [3.078, -0.007, 4.898], [6.158, 3.071, 4.896], [6.158, 6.162, 4.9], [6.159, -0.004, 4.907], [3.078, 1.544, 5.956], [6.158, 4.615, 5.969], [0.002, 1.533, 6.002], [3.078, 4.627, 6.007], [3.078, 7.694, 6.013], [0.002, 7.696, 6.014], [4.584, 1.538, 7.058], [1.576, 1.541, 7.065], [4.648, 4.616, 7.073], [1.51, 4.616, 7.075], [4.619, 7.701, 7.11], [1.54, 7.699, 7.116], [4.616, 3.072, 8.142], [1.545, 3.082, 8.158], [4.593, 0.021, 8.183], [1.565, 0.02, 8.186], [4.644, 6.146, 8.192], [1.516, 6.135, 8.204], [6.154, 2.784, 9.2], [6.156, 0.329, 9.217], [3.088, 3.262, 9.228], [3.086, 5.912, 9.234], [3.082, -0.042, 9.314], [6.154, 6.227, 9.328], [6.143, 8.049, 10.872], [3.052, 7.4, 10.901], [6.123, 4.436, 10.87], [3.059, 1.654, 10.888], [3.585, 4.582, 11.113], [3.313, 4.578, 13.506], [6.018, 1.774, 13.688], [3.022, 9.01, 13.907], [-0.036, 6.536, 13.99], [1.628, 3.177, 14.052], [3.749, 6.787, 14.605], [3.82, 1.988, 14.703], [5.463, 4.105, 14.561], [1.494, 7.803, 15.32], [5.321, 8.916, 14.845], [1.509, 1.047, 15.421], [1.534, 5.304, 15.452], [5.482, 6.624, 16.404], [5.494, 1.794, 16.555], [3.057, 6.654, 17.003], [3.076, 2.03, 17.074], [-0.126, 8.806, 17.417], [-0.014, 4.118, 17.047], [2.259, 8.995, 17.681], [2.334, 4.31, 17.63], [4.443, 0.816, 18.832], [4.613, 5.324, 18.472], [0.562, 8.926, 19.751], [0.505, 4.34, 19.576]]}}], "notes_on_the_results": {"notes": ["at electron barriers under 0.02 eV the Fermi level is inside r²SCAN's own conduction band, whose electrons may hold the barrier up", "the search could add or remove atoms at the chemical potentials given, as if from a reservoir, and the interface energy includes what that gained; had the two crystals been their only source, with pure elements left over, the same cells would give 1.46 J/m², or less if those elements reacted in turn"]}, "run_times": ["structure search with the learned potential PET-MAD, 2 runs (102 to 155 atoms): 624 to 917 s each on 16 vCPUs (AMD EPYC).", "r²SCAN relaxation in our DFT code, 2 runs (102 to 155 atoms): 44 to 237 s each on 16 vCPUs (AMD EPYC).", "r²SCAN single point in our DFT code (102 atoms): 157 s on 16 vCPUs (AMD EPYC).", "r²SCAN single point in our DFT code (155 atoms): 309 s on 16 vCPUs (Intel Xeon)."]}